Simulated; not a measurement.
{"formula": "YPd3Si2", "space_group": "C2/m", "property": "Bader charges", "method": {"name": "r²SCAN, with Bader's analysis of the density", "program": "our DFT code", "known_error": "In our tests on over 100 crystals, our DFT code's and VASP's mean charges of an element differed by 0.01 e in the median, and by about 0.3 e at most, in perchlorates, where our DFT code's match a calculation with all the electrons."}, "notes": ["Sites are numbered by element in the order of the structure's list, and are given only where an element's atoms differ by 0.05 e or more.", "A Bader charge is not an oxidation state: in a salt it's usually smaller, and in an alloy it also counts how the atoms share the space.", "Our own script averages the atoms' charges, and gives any maximum of the density on a bond between two like atoms of a non-metal or metalloid to those atoms.", "Electrons between the atoms, as in an electride, count as an atom's unless the density has a maximum there."], "structure": {"cell": {"a": 16.187, "b": 3.967, "c": 9.836, "beta": 108.56}, "sites": [["Y", "2a", 0, 0, 0], ["Y", "4i", 0.1532, 0, 0.6927], ["Pd", "2d", 0, 0.5, 0.5], ["Pd", "4i", 0.0409, 0, 0.3299], ["Pd", "4i", 0.2208, 0, 0.3917], ["Pd", "4i", 0.3213, 0, 0.0394], ["Pd", "4i", 0.3759, 0, 0.8018], ["Si", "4i", 0.2, 0, 0.132], ["Si", "4i", 0.3636, 0, 0.5518], ["Si", "4i", 0.4636, 0, 0.2214]], "relaxed_in": "r²SCAN", "starting_structure": "a calculated one from the Alexandria database"}, "values": {"mean_charges_e": {"Y": 1.8, "Pd": -0.77, "Si": 0.26}, "charges_of_unlike_sites_e": {"Pd1": -0.73, "Pd2": -0.77, "Pd3": -0.76, "Pd4": -0.83, "Pd5": -0.75, "Si1": 0.27, "Si2": 0.46, "Si3": 0.05}, "mean_basin_volumes_Å3": {"Y": 15.0, "Pd": 18.6, "Si": 14.5}}, "ground_state": {"method": "r²SCAN", "program": "our DFT code", "energy_above_hull_meV_per_atom": 10, "magnetic_order": "none"}, "run_times": {"this_property": ["Our DFT code, r²SCAN single point with Bader charges (18 atoms, 375 k-points): 33 s on 16 vCPUs (AMD EPYC)."]}}